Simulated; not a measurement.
{"formula": "Li2TaNbO6", "space_group": "P4mm", "property": "phonon spectrum", "method": {"name": "harmonic phonons by finite displacements in r²SCAN", "program": "Our DFT code for the forces and phonopy 4.13 for the interpolation, with our own scripts for the force constants and sums", "known_error": "In our tests of r²SCAN, 11 of 136 crystals with a measured structure had an imaginary mode, and in 7 crystals whose lowest mode was at 20i to 73i cm⁻¹, VASP's lay within 9 cm⁻¹ of it."}, "notes": ["The force constants are from frozen waves at 7 distinct wavevectors, on a superlattice that is at least 13 Å across.", "The LO–TO splitting is from Born charges and ε∞ found by perturbation theory in our DFT code with r²SCAN.", "The optical frequencies at Γ are without the shift of the longitudinal modes.", "The zone's boundary is listed only where a wave doubles the cell.", "The dispersion's lines are in the reciprocal axes of the conventional cell, and run from Γ up to the wave that doubles the primitive cell. A point with * is interpolated, which is least sure for the lowest branches, and can make a real mode imaginary. At ζ = 0 the longitudinal modes have their shift for that direction.", "A negative frequency is an imaginary one.", "The values leave out spin–orbit coupling.", "The remaining notes are on the crystal's structure and ground state.", "The gap in r²SCAN is typically 20 to 30% too narrow, by our tests."], "caution": "Some of these results are doubtful; see the notes after them.", "structure": {"cell": {"a": 5.526, "c": 4.07}, "sites": [["Li", "2c", 0.5, 0, 0], ["Ta", "1a", 0, 0, 0.2643], ["Nb", "1b", 0.5, 0.5, 0.2705], ["O", "1a", 0, 0, 0.7101], ["O", "1b", 0.5, 0.5, 0.7084], ["O", "4d", 0.25, 0.25, 0.1854]], "relaxed_in": "r²SCAN", "starting_structure": "a calculated one from the Alexandria database"}, "values": {"has_imaginary_modes": true, "most_imaginary_frequency_cm-1": -79, "most_imaginary_at": "Z", "highest_frequency_cm-1": 971, "optical_frequencies_at_gamma_cm-1": [53, 147, 187, 187, 203, 203, 218, 222, 222, 236, 241, 241, 277, 307, 307, 313, 313, 352, 460, 460, 471, 595, 595, 608, 715, 755, 915], "highest_longitudinal_frequency_at_gamma_cm-1": 939, "frequencies_at_zone_boundary_cm-1": {"Z": [-79, -79, 54, 59, 59, 172, 189, 189, 225, 232, 232, 252, 258, 268, 268, 284, 320, 320, 379, 379, 439, 439, 466, 479, 584, 584, 594, 762, 957, 971], "A": [-67, -67, 100, 100, 156, 200, 207, 207, 264, 264, 275, 275, 299, 301, 303, 311, 329, 334, 376, 385, 418, 418, 427, 427, 551, 551, 724, 747, 954, 964], "M": [74, 78, 78, 98, 151, 151, 221, 221, 255, 255, 269, 269, 300, 302, 310, 315, 322, 322, 333, 338, 355, 362, 449, 449, 563, 563, 716, 752, 882, 884], "R": [82, 91, 118, 124, 177, 178, 182, 184, 213, 220, 233, 244, 258, 279, 324, 329, 333, 339, 380, 383, 406, 409, 423, 430, 588, 601, 714, 730, 961, 966], "X": [82, 108, 120, 135, 147, 151, 194, 196, 232, 241, 246, 248, 276, 277, 290, 291, 309, 315, 361, 362, 364, 390, 448, 462, 601, 613, 717, 752, 888, 906]}, "dispersion_cm-1": {"(ζ, 0, 0)": {"ζ = 0": [0, 0, 0, 53, 147, 187, 201, 203, 217, 218, 222, 236, 241, 241, 277, 307, 307, 309, 313, 352, 403, 460, 461, 471, 595, 608, 715, 755, 879, 915], "ζ = 1/24*": [-2, 14, 21, 56, 147, 188, 200, 203, 218, 219, 222, 237, 241, 242, 278, 306, 307, 308, 313, 352, 404, 459, 459, 471, 595, 608, 715, 755, 879, 915], "ζ = 1/4*": [48, 77, 96, 113, 134, 178, 192, 209, 224, 228, 235, 242, 252, 261, 281, 301, 303, 309, 325, 349, 417, 429, 437, 473, 597, 611, 715, 754, 883, 911], "ζ = 1/2": [82, 108, 120, 135, 147, 151, 194, 196, 232, 241, 246, 248, 276, 277, 290, 291, 309, 315, 361, 362, 364, 390, 448, 462, 601, 613, 717, 752, 888, 906]}, "(ζ, ζ, 0)": {"ζ = 0": [0, 0, 0, 53, 147, 187, 201, 203, 217, 218, 222, 236, 241, 241, 277, 307, 307, 309, 313, 352, 403, 460, 461, 471, 595, 608, 715, 755, 879, 915], "ζ = 1/4*": [61, 67, 119, 131, 163, 164, 173, 218, 224, 241, 252, 259, 263, 268, 287, 302, 309, 311, 326, 350, 402, 408, 432, 471, 582, 603, 716, 753, 890, 901], "ζ = 1/2": [74, 78, 78, 98, 151, 151, 221, 221, 255, 255, 269, 269, 300, 302, 310, 315, 322, 322, 333, 338, 355, 362, 449, 449, 563, 563, 716, 752, 882, 884]}, "(0, 0, ζ)": {"ζ = 0": [0, 0, 0, 53, 148, 187, 187, 203, 203, 218, 222, 222, 241, 241, 252, 277, 307, 307, 313, 313, 451, 460, 460, 471, 595, 595, 608, 724, 915, 939], "ζ = 1/4*": [42, 42, 62, 116, 116, 123, 185, 193, 193, 231, 231, 234, 243, 243, 256, 281, 315, 315, 353, 353, 450, 450, 464, 469, 589, 589, 600, 753, 945, 963], "ζ = 1/2": [-79, -79, 54, 59, 59, 172, 189, 189, 225, 232, 232, 252, 258, 268, 268, 284, 320, 320, 379, 379, 439, 439, 466, 479, 584, 584, 594, 762, 957, 971]}}, "density_of_states": {"bin_width_cm-1": 50, "percent_of_modes": [1, 6, 8, 7, 16, 10, 13, 8, 8, 3, 0, 5, 2, 1, 4, 1, 0, 1, 3, 3], "percent_imaginary": 0.7}, "mean_frequency_cm-1": null, "zero_point_energy_meV_per_atom": null, "vibrational_entropy_J_per_K_mol_atoms": null, "isochoric_heat_capacity_J_per_K_mol_atoms": null}, "ground_state": {"method": "r²SCAN", "program": "our DFT code", "energy_above_hull_meV_per_atom": 91, "magnetic_order": "none"}, "notes_on_the_results": {"notes": ["There are imaginary modes at 2 of the 7 wavevectors that were calculated. The lowest calculated mode is 79i cm⁻¹ at Z. It has 91% of its kinetic energy on O. O moves furthest. So the crystal would distort at 0 K, unless zero-point motion prevents it. Heat can make such a structure stable, which harmonic phonons can't show.", "The sums over the modes don't count as values, since they need every mode to be real. With every imaginary mode, which is 0.7% of all, taken as a real one of the same size, the sums over the zone give a mean frequency of 358 cm⁻¹, a zero-point energy of 66.5 meV per atom, and at 298 K an entropy of 20.0 and a heat capacity of 19.2 J/(K·mol of atoms). The lowest gap in the spectrum runs from 479 to 551 cm⁻¹."]}, "run_times": {"this_property": ["Our DFT code, r²SCAN single point, 15 runs (10 atoms, 128 k-points): 9 to 18 s each on 4 vCPUs (AMD EPYC), summing to 3.6 min.", "Our DFT code, r²SCAN single point, 54 runs: from 7 s (20 atoms, 64 k-points) to 19 s (40 atoms, 32 k-points) on 16 vCPUs, summing to 11 min.", "Our DFT code, r²SCAN DFPT permittivity and Born charges with their ground state (10 atoms, 175 k-points, further k-points of its own for the field's response): 7 s on 16 vCPUs (AMD EPYC).", "phonopy, phonon spectrum and thermal properties from given force constants (10 atoms): 3 s on 4 vCPUs (AMD EPYC).", "phonopy, phonon density of states from given force constants (10 atoms): 2 s on 4 vCPUs (AMD EPYC).", "phonopy, phonon dispersion from given force constants (10 atoms): 2 s on 4 vCPUs (AMD EPYC).", "Together these used 3.1 vCPU-hours."]}}